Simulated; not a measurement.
{"formula": "CsNaPbO3", "space_group": "Cmcm", "property": "effective masses", "method": {"name": "r²SCAN without spin–orbit coupling or phonons, as the bare bands' conductivity masses, averaged over each edge's carriers at 300 K", "program": "The DFT code and BoltzTraP2 26.3.1"}, "notes": ["A carrier's mass is the harmonic mean over directions.", "The distance to the next band is the least at one k-point, among the states within 0.1 eV of the edge.", "Spin–orbit coupling on its heavy atoms can change the masses markedly.", "Values are capped at 50 mₑ. A heavier mass is only rough, and the interpolation's noise can make it far too light.", "The remaining notes are on the crystal's structure and ground state.", "The gap in r²SCAN is typically 20 to 30% too narrow, by our tests."], "caution": "Some of these results are doubtful; see the notes after them.", "values": {"electron_mass_mₑ": 0.42, "electron_masses_by_direction_mₑ": {"along c": 0.34, "along a": 0.46, "along b": 0.51}, "electron_density_of_states_mass_mₑ": 0.41, "effective_density_of_conduction_states_at_300_K_per_cm3": 6.7e+18, "conduction_bottom_at": "Γ", "distance_to_the_next_conduction_band_eV": 1.87, "hole_mass_mₑ": 2.1, "hole_masses_by_direction_mₑ": {"along c": 0.97, "along a": 2.5, "along b": "over 50"}, "hole_density_of_states_mass_mₑ": 9.2, "effective_density_of_valence_states_at_300_K_per_cm3": 7e+20, "valence_top_at": "Γ", "distance_to_the_next_valence_band_eV": 0.0}, "structure": {"cell": {"a": 6.194, "b": 11.79, "c": 6.044}, "sites": [["Cs", "4c", 0, 0.2349, 0.25], ["Na", "4c", 0, 0.9257, 0.25], ["Pb", "4c", 0, 0.5587, 0.25], ["O", "4c", 0, 0.7312, 0.25], ["O", "8e", 0.2706, 0, 0]], "relaxed_in": "r²SCAN", "starting_structure": "a calculated one from the Alexandria database"}, "ground_state": {"method": "r²SCAN", "program": "dft", "energy_above_hull_meV_per_atom": 38, "magnetic_order": "none"}, "notes_on_the_results": {"notes": ["Holes, whose edge lies at Γ: 0.97 mₑ along c, 2.47 along a and 72 along b, with a harmonic mean of 2.07. Their density-of-states mass, with all bands and valleys, is 9.17 mₑ. At the edge's own wavevector, the next band lies 0.01 eV lower. Among the states within 0.1 eV of the edge, that vertical distance falls to zero.", "The gap of these bands, 1.41 eV, is well under HSE06's with spin–orbit coupling, 2.41, so their edges may be other states than the real ones, or have other shapes."], "on_the_method": {"known_error": "These bands' gap is far from HSE06's, which our tests don't cover, and a light band's mass can then be off by a factor of two or more."}}, "run_times": {"this_property": ["r²SCAN single point with band energies, 2 runs (12 atoms, 48 k-points): 9 s (bands at 1 k-point) and 19 s (bands at 58 k-points) on 4 vCPUs (Intel Xeon).", "r²SCAN single point with band energies, 5 runs (12 atoms, 48 k-points): from 9 s (bands at 258 k-points) to 16 s (bands at 320 k-points) on 16 vCPUs (Intel Xeon), summing to 63 s.", "BoltzTraP2, band interpolation and Boltzmann transport (12 atoms, 7 bands, 832 irreducible k-points): 19 s on 4 vCPUs (AMD EPYC).", "Together these used 20 vCPU-minutes."]}}